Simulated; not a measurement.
{"formula": "In3AlN4", "space_group": "Cm", "property": "point defect", "of": {"defect": "Mg on Al's site"}, "method": {"name": "DD-RSH-CAM supercell at one k-point, with the atoms held where r²SCAN left them after a search in PBEsol, and corrected for its size", "program": "VASP 6.6.1, with our DFT code for the band gap and the permittivities, and pydefect 0.10.1 for the correction", "known_error": "Four deep acceptors' levels were 0.4 to 1.2 eV deeper than measured."}, "notes": ["Charges from +1 to −1 were calculated, in a supercell of 72 atoms whose images lie 10.3 Å apart. There, at one mean-value k-point, away from Γ, VASP relaxed eight defect structures with PBEsol, and then, with r²SCAN, the best at each charge that the defect held. A relaxation stops, often at its first step in the second functional, once it is predicted to gain under 4 meV more in the first or 8 meV in the second, and that gain is counted. One that runs out of steps may have up to 50 meV left. The size correction (after Kumagai and Oba) uses a static permittivity of 11.2 to 12.2 by axis."], "caution": "Some of these results are doubtful; see the notes after them.", "values": {"stable_charges": null, "transition_levels": null}, "structure": {"cell": {"a": 12.596, "b": 3.421, "c": 5.952, "beta": 117.86}, "sites": [["In", "2a", 0, 0, 0], ["In", "2a", 0.2424, 0, 0.9055], ["In", "2a", 0.4867, 0, 0.4897], ["Al", "2a", 0.7442, 0, 0.4169], ["N", "2a", 0.1964, 0, 0.2227], ["N", "2a", 0.4326, 0, 0.0973], ["N", "2a", 0.6818, 0, 0.6555], ["N", "2a", 0.9157, 0, 0.5901]], "relaxed_in": "r²SCAN", "starting_structure": "an ordered model of a disordered alloy, made by putting other elements into a structure from the Materials Project or the Crystallography Open Database and relaxing it with the learned potential PET-OMat"}, "ground_state": {"method": "r²SCAN", "program": "our DFT code", "energy_above_hull_meV_per_atom": 69, "magnetic_order": "none"}, "notes_on_the_results": {"notes": ["VASP then ran DD-RSH-CAM on two of the defect's structures and on the perfect cell, with the atoms held. Those are the states that were stable in r²SCAN or might become so, and the hybrid hasn't tested any other charge. The valence-band top is the perfect cell's highest level, moved by r²SCAN's step from its k-point to the true top, and the gap of 1.5 eV is DD-RSH-CAM's by our DFT code. DD-RSH-CAM's share of exact exchange falls from 100% at short range to 15% at long range, which is the inverse of the crystal's electronic permittivity, and is half way between at 0.4 Å.", "Its levels in DD-RSH-CAM aren't settled, since at a charge of 0 a carrier has a wide orbital, which in so small a cell gains up to 0.3 eV too much by exchange with itself.", "Counting from the valence-band top, the study from r²SCAN's energies, in HSE06's gap of 1.4 eV, has (0/−1) shallow, about 0.051 eV from the valence-band top by a hydrogen-like model.", "These further numbers aren't settled. By DD-RSH-CAM's own states, at 0 and −1, (0/−1) lies 0.34 eV above the valence-band top. The energy of so spread a hole depends on the cell. At its one k-point, the perfect crystal's highest filled level lies 0.15 eV below the valence-band top, and the hole gains up to 0.27 eV by exchange with itself.", "The remaining notes are on the crystal's structure and ground state.", "At its size, the gap in r²SCAN is typically 20 to 40% too narrow, by our tests, and can be under half the real one."]}, "run_times": {"this_property": ["Our DFT code, r²SCAN DFPT permittivity and Born charges with their ground state (8 atoms, 384 k-points, 384-point k-mesh for the density and further k-points of its own for the field's response): 72 s on 16 vCPUs (AMD EPYC).", "Our DFT code, RPA@r²SCAN dielectric matrix at one q-point with its ground state (8 atoms, 6 k-points, 1,018 empty bands, 150 eV screening cutoff): 17 s on 16 vCPUs (AMD EPYC).", "Our DFT code, DD-RSH-CAM single point (8 atoms, 135 k-points): 40 s on 16 vCPUs (AMD EPYC).", "Our DFT code, r²SCAN single point (8 atoms, 80 k-points): 5 s on 4 vCPUs (AMD EPYC).", "Our DFT code, HSE06 single point (8 atoms, 135 k-points): 39 s on 16 vCPUs (AMD EPYC).", "Our DFT code, r²SCAN single point with band energies (8 atoms, 225 k-points, bands at 4 k-points): 9 s on 4 vCPUs (AMD EPYC).", "Our DFT code, r²SCAN DFPT Γ-point phonons, permittivity and Born charges with their ground state (8 atoms, 384 k-points, 384-point k-mesh for the density and further k-points of its own for the field's response): 61 s on 16 vCPUs (AMD EPYC).", "pydefect, finite-size charge corrections, 10 runs: 2 to 3 s each on 4 vCPUs, summing to 22 s.", "Its runs, timed or not, include those on the perfect crystal, and the semilocal search for the defect's structures."]}}